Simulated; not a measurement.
{"material": "amorphous Hf₂Nd₂O₇ on 4H-SiC", "family": "amorphous insulators on GaN and silicon carbide", "design": {"channel": "4H-SiC", "host": "Nd", "guest": "Hf", "share": 0.5, "nitrogen": 0}, "what": "one cell of amorphous Hf₂Nd₂O₇", "formula": "Hf18Nd18O63", "method": "Quenched from the melt with the learned potential PET-MAD, which also gave the vibrations, and relaxed with its cell in r²SCAN (our DFT code). The gap with vibrations is from one snapshot, so its difference from the gap at rest is noisy. A gap is at Γ. It passes over one filled level for every 20 anions, and up to as many empty ones that are spread over fewer than ten atoms. The optical permittivity is from r²SCAN in VASP.", "check_against_measurements": {"summary": "Barriers for holes were compared with 18 photoemission values from three groups, mostly of simple oxides on GaN. A change of insulator within one group's values was 0.63 eV off, against 1.03 eV for predicting no change, but among the metal oxides alone it was hardly better than predicting no change. Barriers for electrons failed the same check (1.6 eV off, no better than no change), and oxynitrides, the interface's own dipole and the other properties are unchecked.", "properties": {"barrier for holes": {"bar": "missed, with an error in a change of 0.63 eV, where 0.5 was allowed and predicting no change gives 1.03", "least_change_taken_as_resolved": "0.65 eV"}}, "failed": {"barrier for electrons": "an error in a change of 1.63 eV, against a bar of 0.50 and 1.60 for predicting no change"}}, "known_limit": "Against 12 measured cases on GaN and SiC, ten of this method's conduction edges were within about 0.8 eV, as often high as low. MgO's was about 3 eV too low, and that of an oxide of Al and Ti 1.5 eV too high. So a change in the barrier for electrons between insulators was no better than predicting none. Where our DFT code holds a lanthanide's 4f shell in the core, it uses pslibrary's PAW files with an added f projector. That projector was set by agreement with VASP, so a repeat in VASP isn't wholly independent.", "caveats": ["The learned potential treated Nd as La. DFT has Nd with its 4f shell in the core, so the edges leave out any 4f levels.", "By our own rule, a cell is partly crystallised if its cations' strongest Bragg peak is over half a perfect crystal's. Glassy ones have 0.15 to 0.4 of it, and some lie between.", "The hybrid's gaps of these glasses can miss those of real films by about 2 eV either way. Silica's is 9.9 eV against a measured 8.9 (Afanas'ev and Stesmans, 2000), and MgO's barriers on GaN are 2.3 eV for holes and 0.1 for electrons, against a measured 1.2 and 2.8 (Supardan and colleagues, 2019)."], "quench_ps": 14.4, "partly_crystallised": false, "density_g_cm3": 7.997, "optical_permittivity_zz": 4.092, "gap_ev": {"r2scan": 4.322, "hse06": 5.331, "dielectric_dependent_pbe0": 6.023, "dielectric_dependent_pbe0_with_vibrations": 5.859}, "cations": {"Hf": {"anions_around": 6.056, "median_bond_angstrom": 2.082}, "Nd": {"anions_around": 7.056, "median_bond_angstrom": 2.446}}, "largest_force_left_ev_angstrom": 0.32, "structure_from_learned_potential": {"lattice_angstrom": [[11.506, 0.0, 0.0], [0.0, 11.506, 0.0], [0.0, 0.0, 11.506]], "sites_fractional": [["Hf", 0.2037, 0.8236, 0.8919], ["Hf", 0.6195, 0.0324, 0.5805], ["Hf", 0.1402, 0.2801, 0.4108], ["Nd", 0.3053, 0.4518, 0.9094], ["Nd", 0.1873, 0.929, 0.6047], ["O", 0.0414, 0.7908, 0.8575], ["O", 0.3514, 0.0426, 0.5703], ["Hf", 0.7353, 0.2339, 0.746], ["O", 0.4841, 0.3848, 0.5693], ["O", 0.7875, 0.6508, 0.8602], ["O", 0.3348, 0.2541, 0.0221], ["O", 0.717, 0.1992, 0.3026], ["O", 0.4079, 0.7404, 0.1607], ["Hf", 0.3488, 0.0925, 0.4017], ["O", 0.3029, 0.7957, 0.4899], ["O", 0.5974, 0.7767, 0.9386], ["O", 0.4248, 0.5755, 0.8102], ["O", 0.4641, 0.3315, 0.8408], ["Nd", 0.1595, 0.6383, 0.4602], ["O", 0.9764, 0.9998, 0.6003], ["Nd", 0.9466, 0.974, 0.8033], ["O", 0.7259, 0.3962, 0.6988], ["Hf", 0.73, 0.6843, 0.0248], ["O", 0.1801, 0.4361, 0.4735], ["Nd", 0.3946, 0.2242, 0.6728], ["O", 0.8702, 0.1522, 0.0762], ["Nd", 0.743, 0.3092, 0.1083], ["Nd", 0.9029, 0.1239, 0.4403], ["O", 0.5848, 0.8922, 0.6812], ["O", 0.962, 0.9137, 0.1147], ["O", 0.4691, 0.4004, 0.3243], ["O", 0.3639, 0.4879, 0.11], ["O", 0.7109, 0.4512, 0.2877], ["O", 0.8954, 0.1866, 0.7862], ["O", 0.2245, 0.6695, 0.9772], ["Nd", 0.642, 0.3294, 0.4489], ["Nd", 0.9534, 0.7403, 0.2424], ["O", 0.1553, 0.9967, 0.8203], ["O", 0.1008, 0.4124, 0.9131], ["O", 0.3172, 0.2598, 0.4702], ["Nd", 0.1345, 0.9823, 0.2052], ["O", 0.3107, 0.9492, 0.3045], ["O", 0.6517, 0.5348, 0.0378], ["O", 0.8951, 0.6722, 0.0698], ["Hf", 0.5121, 0.2113, 0.96], ["Hf", 0.3817, 0.3173, 0.1845], ["Nd", 0.5439, 0.5633, 0.2189], ["O", 0.42, 0.0689, 0.9108], ["Hf", 0.6754, 0.82, 0.3451], ["O", 0.1646, 0.7562, 0.2503], ["O", 0.5389, 0.7194, 0.3956], ["Hf", 0.3601, 0.4428, 0.4607], ["O", 0.6927, 0.7275, 0.1959], ["O", 0.1326, 0.1293, 0.0575], ["O", 0.6771, 0.2619, 0.9102], ["O", 0.2305, 0.23, 0.7976], ["O", 0.6, 0.0776, 0.0828], ["Nd", 0.4738, 0.9021, 0.0463], ["Nd", 0.8294, 0.5665, 0.6128], ["Nd", 0.0014, 0.5974, 0.9168], ["O", 0.7831, 0.9188, 0.9221], ["O", 0.7391, 0.9602, 0.235], ["O", 0.2665, 0.9312, 0.0194], ["O", 0.2205, 0.3164, 0.2493], ["O", 0.9777, 0.5766, 0.3656], ["Hf", 0.8867, 0.4416, 0.3218], ["Nd", 0.0697, 0.327, 0.1042], ["Hf", 0.2451, 0.1081, 0.9303], ["O", 0.4317, 0.1565, 0.2518], ["O", 0.8983, 0.4205, 0.1435], ["O", 0.045, 0.7677, 0.5618], ["O", 0.9859, 0.2912, 0.3198], ["O", 0.5363, 0.1078, 0.4458], ["O", 0.1699, 0.1053, 0.3797], ["O", 0.5398, 0.315, 0.1001], ["O", 0.8096, 0.7342, 0.4253], ["O", 0.5272, 0.9158, 0.2882], ["O", 0.827, 0.4083, 0.4838], ["Hf", 0.2477, 0.6264, 0.1538], ["Hf", 0.3847, 0.7914, 0.3328], ["Hf", 0.5986, 0.0796, 0.2614], ["Nd", 0.6008, 0.498, 0.8313], ["O", 0.3286, 0.6007, 0.3276], ["O", 0.748, 0.16, 0.5754], ["O", 0.5817, 0.142, 0.7176], ["O", 0.9759, 0.5096, 0.7204], ["O", 0.2874, 0.8126, 0.7451], ["O", 0.7305, 0.9451, 0.4744], ["Hf", 0.8169, 0.9947, 0.0808], ["Hf", 0.904, 0.8558, 0.5206], ["O", 0.042, 0.2344, 0.547], ["Hf", 0.6943, 0.796, 0.7826], ["O", 0.9686, 0.9274, 0.3704], ["Nd", 0.0444, 0.3172, 0.7317], ["Nd", 0.4366, 0.71, 0.6488], ["O", 0.6395, 0.6547, 0.6901], ["O", 0.1115, 0.5317, 0.1366], ["O", 0.8343, 0.8311, 0.6871], ["O", 0.329, 0.5713, 0.5689]]}, "structure_after_r2scan": {"lattice_angstrom": [[11.861, 0.135, -0.204], [0.135, 11.525, 0.53], [-0.204, 0.53, 10.385]], "sites_fractional": [["Hf", 0.1943, 0.8352, 0.9015], ["Hf", 0.644, 0.0144, 0.6069], ["Hf", 0.151, 0.2748, 0.4127], ["Nd", 0.31, 0.4326, 0.868], ["Nd", 0.1561, 0.9367, 0.594], ["O", 0.0717, 0.8183, 0.7693], ["O", 0.3288, 0.03, 0.59], ["Hf", 0.7625, 0.2128, 0.7657], ["O", 0.4998, 0.3804, 0.5748], ["O", 0.8316, 0.7184, 0.8966], ["O", 0.3461, 0.248, 0.0187], ["O", 0.7051, 0.2074, 0.325], ["O", 0.3773, 0.7191, 0.1591], ["Hf", 0.3466, 0.0789, 0.4082], ["O", 0.271, 0.7725, 0.5279], ["O", 0.6141, 0.7854, 0.9423], ["O", 0.4533, 0.5721, 0.8691], ["O", 0.4701, 0.3199, 0.8254], ["Nd", 0.1361, 0.6185, 0.5346], ["O", 0.9671, 0.0047, 0.5815], ["Nd", 0.9538, 0.9893, 0.8094], ["O", 0.7396, 0.3775, 0.674], ["Hf", 0.7392, 0.6894, 0.0651], ["O", 0.1785, 0.4142, 0.5099], ["Nd", 0.4251, 0.1935, 0.6695], ["O", 0.8899, 0.163, 0.1509], ["Nd", 0.7431, 0.316, 0.1163], ["Nd", 0.8998, 0.1631, 0.4194], ["O", 0.5669, 0.87, 0.6804], ["O", 0.9794, 0.9262, 0.0658], ["O", 0.4554, 0.4283, 0.3141], ["O", 0.3185, 0.4822, 0.0923], ["O", 0.7412, 0.4554, 0.2646], ["O", 0.9302, 0.2065, 0.7943], ["O", 0.1559, 0.6802, 0.9951], ["Nd", 0.6631, 0.3548, 0.4481], ["Nd", 0.9597, 0.7658, 0.2659], ["O", 0.1585, 0.0125, 0.8092], ["O", 0.1129, 0.4161, 0.9076], ["O", 0.3303, 0.2586, 0.4578], ["Nd", 0.1413, 0.9793, 0.1974], ["O", 0.3223, 0.9369, 0.3129], ["O", 0.6763, 0.542, 0.9999], ["O", 0.8866, 0.6306, 0.1468], ["Hf", 0.5224, 0.208, 0.9756], ["Hf", 0.3767, 0.3184, 0.1934], ["Nd", 0.5048, 0.5547, 0.1069], ["O", 0.4301, 0.0712, 0.9133], ["Hf", 0.6432, 0.7949, 0.3347], ["O", 0.1609, 0.764, 0.2519], ["O", 0.4998, 0.7422, 0.4329], ["Hf", 0.3582, 0.4415, 0.4804], ["O", 0.6217, 0.6794, 0.2085], ["O", 0.1356, 0.1293, 0.0401], ["O", 0.6789, 0.2805, 0.9112], ["O", 0.2476, 0.2453, 0.7722], ["O", 0.6447, 0.1098, 0.1049], ["Nd", 0.4637, 0.8821, 0.0321], ["Nd", 0.8408, 0.5535, 0.5723], ["Nd", 0.9919, 0.5772, 0.9465], ["O", 0.7978, 0.0476, 0.913], ["O", 0.7686, 0.8458, 0.1708], ["O", 0.2662, 0.9394, 0.0323], ["O", 0.2172, 0.2959, 0.2306], ["O", 0.9739, 0.5855, 0.3987], ["Hf", 0.9153, 0.4718, 0.2776], ["Nd", 0.0571, 0.2991, 0.0891], ["Hf", 0.2571, 0.1136, 0.9205], ["O", 0.4426, 0.153, 0.2518], ["O", 0.9013, 0.4211, 0.0681], ["O", 0.018, 0.7932, 0.4946], ["O", 0.004, 0.3128, 0.3053], ["O", 0.5232, 0.0919, 0.4812], ["O", 0.1728, 0.0914, 0.3801], ["O", 0.532, 0.3433, 0.0924], ["O", 0.789, 0.739, 0.4404], ["O", 0.5464, 0.9211, 0.231], ["O", 0.8615, 0.3912, 0.4636], ["Hf", 0.2169, 0.6057, 0.1685], ["Hf", 0.3438, 0.7643, 0.3484], ["Hf", 0.5981, 0.0779, 0.292], ["Nd", 0.6084, 0.4628, 0.808], ["O", 0.286, 0.5886, 0.3655], ["O", 0.7656, 0.1467, 0.5862], ["O", 0.605, 0.1226, 0.7421], ["O", 0.0011, 0.5361, 0.6906], ["O", 0.3333, 0.812, 0.819], ["O", 0.6974, 0.9578, 0.4242], ["Hf", 0.8334, 0.011, 0.1002], ["Hf", 0.8763, 0.8857, 0.5006], ["O", 0.056, 0.2092, 0.5487], ["Hf", 0.6978, 0.7734, 0.7766], ["O", 0.9127, 0.9659, 0.3244], ["Nd", 0.0612, 0.3309, 0.7097], ["Nd", 0.4275, 0.7128, 0.6764], ["O", 0.6698, 0.6341, 0.6879], ["O", 0.0811, 0.5146, 0.1778], ["O", 0.7888, 0.8971, 0.6763], ["O", 0.3232, 0.5367, 0.6374]]}, "run_times": ["r²SCAN and HSE06 on the channel's crystal in our DFT code (8 atoms): 8 s on 16 vCPUs (Intel Xeon).", "melt, quench and vibrations of the glass with PET-MAD, 6 runs (99 atoms): 936 to 2,551 s each on 4 vCPUs (AMD EPYC, Intel Xeon).", "r²SCAN relaxation of the glass in our DFT code, 6 runs (99 atoms): 188 to 785 s each on 16 vCPUs (AMD EPYC, Intel Xeon).", "levels of the glass in our DFT code, once with HSE06 and twice with dielectric-dependent PBE0, 6 runs (99 atoms): 411 to 823 s each on 16 vCPUs (AMD EPYC, Intel Xeon).", "melt and quench of the insulator on the channel with PET-MAD, 10 runs (268 atoms): 1,290 to 2,405 s each on 16 vCPUs (AMD EPYC).", "r²SCAN relaxation of the stack in our DFT code, 10 runs (364 atoms): 266 to 1,023 s each on 16 vCPUs (AMD EPYC, Intel Xeon)."]}